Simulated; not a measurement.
{"material": "amorphous SiO₂/largely crystalline HfO₂ with an oxide layer of Rb", "family": "dipole layers between amorphous silica and largely crystalline hafnia", "design": {"dopant": "Rb", "codopant": null, "share": 50}, "added_cations_1e14_per_cm2": {"Rb": 7.26}, "method": "Learned potentials made this structure. NEP89 quenched the two films, and PET-MAD relaxed them, and then, with every mass set to 25 u, melted the middle of the stack at 5000 K, held it at 3200 K for 4.5 ps, cooled it to 1400 K in 9 ps and then to 100 K, and relaxed it. r²SCAN at 500 eV (PAW, Γ point, dipole correction) then relaxed it for up to 12 steps, towards 0.12 eV/Å. Atoms tagged 0 stayed where the potentials put them, and those tagged 2 moved as one body. The undoped stacks' and crystalline oxides' values were calculated beforehand in the DFT code, with the same PAW files. A threshold shift is the vacuum step of a blank, which is the same stack with a layer of HfO₂, less this stack's.", "check_against_measurements": "This method missed its check: for six elements, differences between mean shifts were 0.32 V off, where 0.25 was allowed and predicting no change gives 0.44. That supports a large change's direction, and not its size. The other quantities are unchecked. No measured shift was compared for Rb.", "limits": "There is no silicon channel, gate metal or fixed charge, and the layer was put at the interface by hand. The potentials have no explicit long-range electrostatics. PET-MAD's energies favour large dipoles more than r²SCAN's do, so it probably exaggerates differences between layers. The slab's free faces can set its gap. The melt's height is fixed by an assumed volume for each oxide, which the added thickness mostly repeats.", "note": "This is one small glass. Its step scatters from glass to glass by 0.6 to 1.2 V, depending on the layer, so only the mean of many is a prediction. A state's shares are as the DFT code divides it among the atoms, and another division would give other shares.", "zero_of_the_shifts": "The blank only adds HfO₂ to HfO₂, which should shift nothing, yet its vacuum step lies 0.26 ± 0.05 V from that of the stack with no layer, for an unknown cause. So the zero of these shifts is unsure by about that much, and those from the blank were mostly more negative than the measured ones.", "threshold_shift_of_all_cells_V": {"mean": -2.166, "standard_error": 0.126, "cells": 112, "mean_from_the_stack_with_no_layer": -1.906}, "r2SCAN": {"vacuum_step_hafnia_less_silica_eV": 2.741, "slab_gap_eV": 1.152, "highest_filled_state_shares": {"O": 0.94, "Si": 0.0, "Hf": 0.06, "Rb": 0.01}, "lowest_empty_state_shares": {"O": 0.67, "Si": 0.23, "Hf": 0.0, "Rb": 0.1}, "threshold_shift_V": -4.202, "largest_force_left_eV_per_angstrom": 0.099, "dopants": {"Rb": {"effective_coordination_number": 4.67, "oxygen_bond_angstrom": 2.833, "share_of_its_oxygens_on_Si": 0.5, "share_of_its_oxygens_on_Hf": 0.56}}, "Si_O_Si_bridges": 45, "oxygens_on_one_Si": 6, "O_O_bonds": 0}, "structure_from_the_learned_potentials": {"cell_angstrom": [10.5, 10.5, 30.0], "elements": "O Si O O O O O O O O O O O Si Si Si O O Si Si O O O O Si Si O Si Si O Si O Si O O O O Si O Si Si O O O Si O O O O O Si O O O O O O O Si O Si O Si O O Si Si Si Si O O O Hf O O Hf Hf O O O O O O O O O O O O Hf O O O Hf O Hf O O O O O O Hf O Hf O O Hf Hf Hf O O Hf O O O Hf Hf O O O O Hf O Hf Hf O Hf O Hf O Hf O O Hf Hf O O O Hf O O O Hf Rb O Rb Rb Rb Rb Rb O O Rb Rb O", "tags": "011001110001000011001101111100011001001110000010100101100001111000110011111211222221112122211112112122211122112122221122112121221122211222111212111111111111", "positions_angstrom": [[9.02, 7.674, 6.296], [7.791, 7.838, 12.325], [2.412, 6.908, 16.304], [6.569, 7.898, 8.906], [5.704, 0.952, 7.947], [2.958, 9.244, 12.873], [4.545, 5.894, 13.043], [2.429, 1.962, 9.71], [7.184, 9.766, 6.358], [5.627, 4.313, 5.73], [6.888, 3.154, 7.614], [2.986, 4.768, 9.932], [9.786, 10.264, 6.255], [10.114, 6.482, 6.634], [3.222, 9.884, 6.576], [6.782, 3.162, 5.986], [9.063, 7.813, 13.3], [0.747, 7.15, 14.366], [4.653, 4.762, 6.995], [9.652, 3.538, 6.27], [5.606, 5.953, 10.539], [1.039, 6.197, 10.784], [3.261, 10.345, 8.128], [5.896, 2.631, 9.979], [5.75, 5.582, 12.134], [2.473, 6.362, 10.029], [2.072, 9.887, 10.43], [9.855, 6.482, 13.93], [9.175, 4.836, 8.892], [6.327, 1.685, 5.496], [5.993, 0.391, 6.424], [7.131, 10.2, 10.242], [1.131, 7.809, 15.888], [0.166, 2.249, 6.129], [3.303, 5.57, 6.571], [1.338, 3.627, 11.54], [5.41, 5.811, 7.961], [2.508, 6.942, 6.988], [4.674, 9.735, 10.926], [5.477, 2.67, 11.543], [7.711, 8.826, 9.566], [2.224, 7.022, 8.58], [3.272, 8.268, 6.495], [9.987, 6.098, 8.226], [8.67, 9.215, 6.786], [1.891, 0.118, 5.954], [8.381, 8.014, 10.799], [4.352, 3.371, 7.832], [6.027, 1.229, 12.129], [10.084, 5.055, 5.824], [0.534, 0.724, 6.658], [9.726, 4.315, 10.309], [1.067, 7.062, 6.276], [1.34, 9.359, 15.806], [7.106, 6.41, 12.551], [8.748, 9.251, 8.408], [8.274, 3.358, 5.414], [9.363, 3.619, 7.853], [5.638, 2.512, 8.42], [3.87, 2.875, 11.643], [6.079, 10.198, 11.512], [6.212, 3.933, 12.22], [0.304, 4.905, 11.377], [4.597, 10.316, 5.856], [0.81, 0.624, 8.288], [6.348, 6.304, 9.161], [2.67, 3.298, 10.618], [3.223, 9.046, 11.366], [2.168, 0.381, 9.177], [7.698, 5.417, 9.156], [6.767, 9.128, 12.566], [3.291, 7.497, 10.811], [2.181, 4.651, 20.424], [0.458, 0.761, 20.496], [10.395, 7.338, 16.905], [2.012, 0.768, 24.153], [2.069, 10.186, 20.529], [0.557, 4.552, 16.679], [3.761, 7.166, 24.585], [3.761, 9.974, 24.525], [7.26, 9.975, 24.533], [7.263, 1.917, 24.584], [3.762, 4.724, 24.53], [4.402, 6.09, 17.966], [7.132, 6.037, 20.392], [7.265, 9.324, 20.836], [9.002, 4.771, 22.577], [3.82, 6.118, 20.609], [9.01, 7.492, 22.769], [9.011, 0.77, 24.156], [5.51, 10.019, 22.572], [6.644, 2.829, 16.863], [0.25, 8.608, 20.918], [5.355, 10.066, 20.313], [7.261, 3.469, 20.856], [2.012, 6.018, 24.158], [9.497, 9.342, 18.692], [5.539, 3.852, 18.913], [9.0, 10.019, 22.571], [9.098, 5.682, 15.038], [7.259, 4.726, 24.539], [5.51, 4.77, 22.576], [5.513, 0.769, 24.157], [8.614, 1.355, 19.44], [5.477, 4.974, 20.555], [4.966, 8.878, 18.738], [3.761, 1.914, 24.583], [0.262, 3.355, 23.057], [2.414, 5.078, 17.306], [9.304, 5.467, 17.14], [2.009, 4.766, 22.575], [0.237, 4.079, 20.855], [3.763, 8.604, 23.054], [2.012, 2.24, 22.766], [5.512, 7.491, 22.772], [2.009, 10.015, 22.57], [3.585, 7.546, 19.189], [0.261, 7.894, 18.984], [0.259, 9.974, 24.523], [0.262, 7.166, 24.583], [3.64, 0.745, 20.246], [1.789, 6.269, 19.04], [0.262, 8.603, 23.053], [3.704, 8.725, 20.973], [7.262, 3.36, 23.06], [9.152, 10.277, 20.409], [7.263, 7.168, 24.586], [3.762, 3.355, 23.057], [6.019, 0.895, 19.041], [8.803, 4.857, 20.369], [0.263, 1.915, 24.582], [9.01, 6.021, 24.16], [5.514, 2.242, 22.771], [8.716, 3.969, 18.503], [5.609, 4.598, 17.086], [5.512, 6.02, 24.161], [9.012, 2.243, 22.769], [0.26, 4.725, 24.528], [2.044, 8.938, 18.862], [7.133, 2.475, 18.831], [3.8, 3.608, 21.038], [2.011, 7.489, 22.768], [9.483, 6.315, 19.065], [7.261, 8.609, 23.057], [0.271, 1.94, 17.962], [3.84, 4.143, 16.197], [7.883, 3.296, 14.509], [4.398, 8.106, 14.863], [7.269, 8.122, 17.948], [3.832, 1.38, 17.528], [9.125, 1.563, 9.842], [7.254, 5.65, 16.774], [10.126, 5.318, 12.752], [0.552, 10.033, 13.454], [2.433, 4.751, 14.007], [2.356, 3.675, 18.717]]}, "structure_after_r2SCAN": {"cell_angstrom": [10.5, 10.5, 30.0], "elements": "O Si O O O O O O O O O O O Si Si Si O O Si Si O O O O Si Si O Si Si O Si O Si O O O O Si O Si Si O O O Si O O O O O Si O O O O O O O Si O Si O Si O O Si Si Si Si O O O Hf O O Hf Hf O O O O O O O O O O O O Hf O O O Hf O Hf O O O O O O Hf O Hf O O Hf Hf Hf O O Hf O O O Hf Hf O O O O Hf O Hf Hf O Hf O Hf O Hf O O Hf Hf O O O Hf O O O Hf Rb O Rb Rb Rb Rb Rb O O Rb Rb O", "tags": "011001110001000011001101111100011001001110000010100101100001111000110011111211222221112122211112112122211122112122221122112121221122211222111212111111111111", "positions_angstrom": [[9.02, 7.674, 6.296], [7.744, 7.8, 12.409], [2.364, 6.554, 16.417], [6.569, 7.898, 8.906], [5.704, 0.952, 7.947], [2.875, 9.224, 12.9], [4.303, 5.723, 12.91], [2.412, 1.971, 9.696], [7.184, 9.766, 6.358], [5.627, 4.313, 5.73], [6.888, 3.154, 7.614], [2.963, 4.764, 9.925], [9.786, 10.264, 6.255], [10.114, 6.482, 6.634], [3.222, 9.884, 6.576], [6.782, 3.162, 5.986], [8.971, 7.655, 13.424], [0.637, 7.077, 14.594], [4.653, 4.762, 6.995], [9.652, 3.538, 6.27], [5.587, 5.944, 10.516], [1.029, 6.196, 10.808], [3.261, 10.345, 8.128], [5.886, 2.626, 9.973], [5.623, 5.558, 12.126], [2.459, 6.363, 10.057], [2.079, 9.89, 10.419], [9.792, 6.344, 14.128], [9.175, 4.836, 8.892], [6.327, 1.685, 5.496], [5.993, 0.391, 6.424], [7.131, 10.196, 10.252], [1.121, 7.554, 16.181], [0.166, 2.249, 6.129], [3.303, 5.57, 6.571], [1.323, 3.617, 11.557], [5.41, 5.811, 7.961], [2.508, 6.942, 6.988], [4.677, 9.718, 10.999], [5.476, 2.671, 11.548], [7.714, 8.814, 9.601], [2.224, 7.022, 8.58], [3.272, 8.268, 6.495], [9.987, 6.098, 8.226], [8.67, 9.215, 6.786], [1.891, 0.118, 5.954], [8.331, 7.978, 10.854], [4.352, 3.371, 7.832], [6.034, 1.238, 12.13], [10.084, 5.055, 5.824], [0.534, 0.724, 6.658], [9.729, 4.346, 10.322], [1.067, 7.062, 6.276], [1.513, 9.076, 16.076], [6.892, 6.468, 12.62], [8.748, 9.251, 8.408], [8.274, 3.358, 5.414], [9.363, 3.619, 7.853], [5.638, 2.512, 8.42], [3.866, 2.833, 11.625], [6.094, 10.196, 11.553], [6.2, 3.947, 12.198], [0.296, 4.914, 11.445], [4.597, 10.316, 5.856], [0.81, 0.624, 8.288], [6.348, 6.304, 9.161], [2.656, 3.302, 10.643], [3.2, 9.048, 11.404], [2.168, 0.381, 9.177], [7.698, 5.417, 9.156], [6.822, 9.173, 12.612], [3.281, 7.521, 10.794], [2.313, 4.484, 20.904], [0.503, 0.544, 21.03], [10.43, 7.163, 17.254], [2.098, 0.55, 24.666], [2.118, 9.974, 21.053], [0.592, 4.368, 17.104], [3.847, 6.949, 25.097], [3.847, 9.756, 25.038], [7.346, 9.758, 25.046], [7.349, 1.699, 25.096], [3.847, 4.507, 25.043], [4.405, 6.023, 18.26], [7.256, 5.875, 20.907], [7.334, 9.154, 21.307], [9.087, 4.553, 23.09], [3.955, 5.927, 20.996], [9.096, 7.274, 23.282], [9.096, 0.552, 24.668], [5.596, 9.801, 23.084], [6.618, 2.644, 17.35], [0.339, 8.353, 21.38], [5.411, 9.901, 20.858], [7.363, 3.3, 21.322], [2.098, 5.801, 24.67], [9.554, 9.141, 19.168], [5.635, 3.799, 19.387], [9.086, 9.802, 23.084], [9.126, 5.458, 15.228], [7.345, 4.509, 25.051], [5.596, 4.553, 23.089], [5.598, 0.552, 24.669], [8.654, 1.146, 19.882], [5.611, 4.797, 21.106], [5.055, 8.753, 19.233], [3.847, 1.697, 25.096], [0.348, 3.138, 23.57], [2.484, 4.932, 17.734], [9.366, 5.271, 17.57], [2.095, 4.549, 23.087], [0.344, 3.945, 21.285], [3.849, 8.387, 23.567], [2.098, 2.022, 23.278], [5.597, 7.274, 23.284], [2.095, 9.798, 23.083], [3.673, 7.414, 19.654], [0.344, 7.723, 19.455], [0.345, 9.756, 25.035], [0.348, 6.949, 25.096], [3.668, 0.546, 20.792], [1.891, 6.123, 19.434], [0.348, 8.386, 23.566], [3.777, 8.514, 21.464], [7.347, 3.142, 23.573], [9.194, 10.085, 20.892], [7.349, 6.95, 25.098], [3.848, 3.138, 23.57], [6.02, 0.824, 19.665], [8.916, 4.678, 20.851], [0.349, 1.698, 25.095], [9.096, 5.803, 24.673], [5.6, 2.025, 23.284], [8.779, 3.808, 18.953], [5.644, 4.456, 17.55], [5.598, 5.802, 24.674], [9.097, 2.026, 23.282], [0.346, 4.507, 25.041], [2.12, 8.781, 19.312], [7.187, 2.321, 19.331], [3.892, 3.434, 21.532], [2.097, 7.272, 23.28], [9.581, 6.115, 19.462], [7.347, 8.391, 23.57], [0.368, 1.866, 18.633], [3.909, 3.989, 16.582], [7.554, 3.306, 14.936], [4.188, 8.067, 15.142], [7.332, 7.818, 18.584], [3.894, 1.259, 18.13], [9.314, 1.529, 10.173], [7.333, 5.421, 17.104], [10.113, 5.294, 12.82], [0.536, 9.878, 13.909], [2.389, 4.553, 14.387], [2.49, 3.549, 19.159]]}, "run_times": ["melt and quench of 2 cells with the learned potential PET-MAD, 64 runs (156 atoms): 2,021 to 5,232 s each on 4 vCPUs (AMD EPYC, Intel Xeon).", "r²SCAN relaxation, 121 runs (156 atoms): 140 to 1,164 s each on 16 vCPUs (AMD EPYC, Intel Xeon).", "HSE06 single point, 4 runs (156 atoms): 389 to 1,005 s each on 16 vCPUs (AMD EPYC, Intel Xeon)."]}